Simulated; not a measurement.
{"series": "BHCl* → BH* + Cl*, on the clean faces of conductors", "what_changes": "the face", "about": "These values are gathered from the members' own records, and the series may have further members that aren't given here. A pair of members is compared in the methods that have both. The methods disagree on it if two put it in opposite orders, each by more than any stated margin, and it's otherwise too close to tell if one is within that margin. Signs are counted likewise. A percentage is null where the mean size is within the margin. Agreement between methods doesn't show that they're right.", "quantities": [{"quantity": "the reaction's energy, in eV", "methods_and_checks": ["Plane-wave PAW DFT. rev-vdW-DF2 made the structures and vibrations, from starts that learned potentials proposed, and r²SCAN+rVV10, optB88-vdW and RPBE are single points on those structures. optB88-vdW is close kin to rev-vdW-DF2, so their agreement shows little, and RPBE has no dispersion, so it binds large fragments too weakly. A star marks what is adsorbed. Each fragment is alone in its cell on a clean face, where a film that grows is crowded and rough. Energies are electronic, with no zero-point energy unless they say so. Against 9 binding energies of H, O and small molecules on Ru, Rh and Ir, derived from measurements, the mean absolute error was 0.33 eV (29% of the mean size) in rev-vdW-DF2, 0.49 (43%) in r²SCAN+rVV10, 0.33 (29%) in optB88-vdW and 0.29 (25%) in RPBE. In rev-vdW-DF2, all of them were too strong. RPBE's error is mostly that of NH₃ and two alkanes, which it binds too weakly or not at all. In rev-vdW-DF2, 7 differences between them of over 0.2 eV (0.61 on average) were 25% off, and 100% had the right sign. So rev-vdW-DF2 missed our pass mark (0.2 eV and 25%, with differences under 50% off and 85% right in sign). Trends between faces are barely tested. No measured case had a halogen, a precursor or a large ligand, or was on Mo or a compound."], "members": [{"member": "Co(0001)", "rev-vdW-DF2": -0.28, "r²SCAN+rVV10": -0.37, "optB88-vdW": -0.32, "RPBE": -0.07}, {"member": "Cu(111)", "rev-vdW-DF2": 0.04, "r²SCAN+rVV10": -0.12, "optB88-vdW": 0.02, "RPBE": 0.21}, {"member": "Ir(111)", "rev-vdW-DF2": -0.61, "r²SCAN+rVV10": -0.75, "optB88-vdW": -0.54, "RPBE": -0.49}, {"member": "Mo(110)", "rev-vdW-DF2": -0.81, "r²SCAN+rVV10": -0.93, "optB88-vdW": -0.81, "RPBE": -0.65}, {"member": "Mo(321)", "rev-vdW-DF2": -1.36, "r²SCAN+rVV10": -1.51, "optB88-vdW": -1.38, "RPBE": -1.49}, {"member": "Ni(111)", "rev-vdW-DF2": -0.3, "r²SCAN+rVV10": -0.45, "optB88-vdW": -0.32, "RPBE": -0.05}, {"member": "Rh(100)", "rev-vdW-DF2": -1.28, "r²SCAN+rVV10": -1.55, "optB88-vdW": -1.12, "RPBE": -1.14}, {"member": "Rh(111)", "rev-vdW-DF2": -0.83, "r²SCAN+rVV10": -0.98, "optB88-vdW": -0.77, "RPBE": -0.69}, {"member": "Rh(211)", "rev-vdW-DF2": -0.74, "r²SCAN+rVV10": -0.86, "optB88-vdW": -0.69, "RPBE": -0.83}, {"member": "Ru(0001)", "rev-vdW-DF2": -0.51, "r²SCAN+rVV10": -0.54, "optB88-vdW": -0.54, "RPBE": -0.4}, {"member": "W(110)", "rev-vdW-DF2": -0.79, "r²SCAN+rVV10": -0.89, "optB88-vdW": -0.8, "RPBE": -0.65}], "agreement": {"margin": 0.05, "all methods but RPBE": {"on_each_member's_sign": {"agree": 10, "disagree": 0, "too_close_to_tell": 1}, "on_each_pair's_order": {"agree": 48, "disagree": 0, "too_close_to_tell": 7}}, "all methods": {"on_each_member's_sign": {"agree": 9, "disagree": 1, "too_close_to_tell": 1}, "on_each_pair's_order": {"agree": 46, "disagree": 3, "too_close_to_tell": 6}}, "r²SCAN+rVV10 against rev-vdW-DF2": {"on_each_member's_sign": {"agree": 10, "disagree": 0, "too_close_to_tell": 1}, "on_each_pair's_order": {"agree": 49, "disagree": 0, "too_close_to_tell": 6}, "mean_difference": -0.135, "mean_absolute_difference_as_percent_of_the_mean_size": 19.6, "mean_absolute_difference_in_changes_between_members_as_percent_of_their_mean_size": 12.9}, "optB88-vdW against rev-vdW-DF2": {"on_each_member's_sign": {"agree": 10, "disagree": 0, "too_close_to_tell": 1}, "on_each_pair's_order": {"agree": 49, "disagree": 0, "too_close_to_tell": 6}, "mean_difference": 0.0182, "mean_absolute_difference_as_percent_of_the_mean_size": 6.4, "mean_absolute_difference_in_changes_between_members_as_percent_of_their_mean_size": 13.5}, "RPBE against rev-vdW-DF2": {"on_each_member's_sign": {"agree": 9, "disagree": 0, "too_close_to_tell": 2}, "on_each_pair's_order": {"agree": 48, "disagree": 2, "too_close_to_tell": 5}, "mean_difference": 0.111, "mean_absolute_difference_as_percent_of_the_mean_size": 22.0, "mean_absolute_difference_in_changes_between_members_as_percent_of_their_mean_size": 25.1}}}, {"quantity": "the barrier, as the rise from the reactants to the highest of them, the top and the products, in eV", "methods_and_checks": ["Plane-wave PAW DFT. rev-vdW-DF2 made the structures and vibrations, from starts that learned potentials proposed, and r²SCAN+rVV10, optB88-vdW and RPBE are single points on those structures. optB88-vdW is close kin to rev-vdW-DF2, so their agreement shows little, and RPBE has no dispersion, so it binds large fragments too weakly. A star marks what is adsorbed. Each fragment is alone in its cell on a clean face, where a film that grows is crowded and rough. Energies are electronic, with no zero-point energy unless they say so. Against 15 barriers of small molecules on Ru, Rh, Ir and NiAl, derived from measurements (three are those of functionals that match molecular beams, one of them RPBE), the mean absolute error was 0.41 eV (46% of the mean size) in rev-vdW-DF2, 0.50 (55%) in r²SCAN+rVV10, 0.35 (39%) in optB88-vdW and 0.16 (18%) in RPBE. On average rev-vdW-DF2 put the 7 from the gas 0.56 eV (77%) too low, the 5 splittings on the surface 0.29 eV (31%) too low and the 3 recombinations 0.28 eV (22%) too high. In rev-vdW-DF2, 29 differences between them of over 0.2 eV (0.87 on average) were 58% off, and 86% had the right sign. So rev-vdW-DF2 missed our pass mark (0.2 eV and 25%, with differences under 50% off and 85% right in sign). RPBE met it. Trends between faces are barely tested. No measured case had a halogen, a precursor or a large ligand, or was on Mo or a silicide."]}]}